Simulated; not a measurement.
{"formula": "IrPt", "space_group": "R-3m", "property": "relaxed structure and formation energy", "method": {"name": "r²SCAN", "program": "dft", "known_error": "On alloys and other crystals with few anions or none in our tests, it missed measured formation enthalpies by 0.05 eV per atom and volumes by 1.5% on average. Its competing phases and elements may have used one too. Put on one zero, their energies agreed within 0.13 meV per atom in nine of ten, but about one magnetic run in fifty ended in another state."}, "notes": ["A learned potential took the relaxation's first steps, and DFT finished it. No distortion of lower symmetry was looked for, except any that an order of spins or orbitals brings, so the crystal may be unstable against one.", "The values with spin–orbit coupling rest on a further run, with no atom moved. All the others leave it out.", "The hull is built from a list of measured and predicted phases of these elements, in the same method. Most of those were relaxed by a learned potential and then loosely by DFT, which in a few left the potential's cell as it was.", "In our tests the cohesive energies of 22 transition metals missed by 0.4 eV per atom on average, and a compound carries its elements' errors in proportion.", "The states at the Fermi level are averaged over about 0.1 eV.", "The formation energy is relative to fcc Ir and fcc Pt."], "values": {"formation_energy_eV_per_atom": 0.025, "energy_above_hull_meV_per_atom": 25, "cohesive_energy_eV_per_atom": 6.38, "band_gap_eV": 0.0, "states_at_fermi_level_per_eV_per_atom": 1.24, "unenhanced_sommerfeld_coefficient_mJ_per_K2_per_mol_of_atoms": 2.93, "density_g_per_cm3": 21.8, "volume_Å3_per_atom": 14.75, "magnetic_order": "none", "formation_energy_with_spin_orbit_eV_per_atom": 0.03, "band_gap_with_spin_orbit_eV": 0.0, "states_at_fermi_level_with_spin_orbit_per_eV_per_atom": 1.24, "dimensions_of_bonding": 3, "is_polar": false, "nearest_neighbours_Å": {"Ir–Ir": 2.65, "Pt–Pt": 2.75}, "neighbours": {"Ir": "9 Ir (3 at 2.65 and 6 at 2.75 Å) and 3 Pt at 2.77 Å [cuboctahedron]", "Pt": "9 Pt (6 at 2.75 and 3 at 2.83 Å) and 3 Ir at 2.77 Å [cuboctahedron]"}, "lowest_mixture_of_other_formulas": [{"formula": "Ir", "share_of_atoms": 0.5}, {"formula": "Pt", "share_of_atoms": 0.5}], "energy_above_that_mixture_meV_per_atom": 25}, "structure": {"cell": {"a": 2.752, "c": 26.999}, "sites": [["Ir", "6c", 0, 0, 0.1273], ["Pt", "6c", 0, 0, 0.3768]], "relaxed_in": "r²SCAN", "before_relaxation": {"source": "a calculated one from the Alexandria database", "space_group": "R-3m", "cell": {"a": 2.77, "c": 27.256}, "sites": [["Ir", "6c", 0, 0, 0.1277], ["Pt", "6c", 0, 0, 0.377]]}}, "notes_on_the_results": {"notes": ["Learned potentials relaxed some other structures of this formula and put them higher, and DFT didn't calculate them, so one may still be lower. Of those with another symmetry than this one, the nearest is in space group P4/mmm, and is estimated to lie about 100 meV per atom higher.", "The relaxed crystal is itself among the listed phases, one from Alexandria.", "No lower state came from starting with parallel or opposed spins."]}, "run_times": {"relaxation_and_ground_state": ["The learned potential PET-MAD, first guess at the structure, which DFT may not use (4 atoms): 20 s on 4 vCPUs (AMD EPYC).", "r²SCAN single point, 14 runs: from 5 s (4 atoms, 128 k-points, spin-polarised) to 17 s (8 atoms, 361 k-points, spin-polarised, light settings) on 4 vCPUs (AMD EPYC), summing to 2.3 min.", "r²SCAN single point, 3 runs (8 atoms, 392 k-points, spin-polarised, light settings): 8 to 10 s each on 16 vCPUs (AMD EPYC), summing to 27 s.", "r²SCAN relaxation (4 atoms, 675 k-points, 4 steps): 9 s on 4 vCPUs (AMD EPYC).", "r²SCAN relaxation (4 atoms, 3,456 k-points, 6 steps): 11 s on 16 vCPUs (AMD EPYC).", "r²SCAN single point with band energies (4 atoms, 784 k-points, bands at 338 k-points): 13 s on 4 vCPUs (AMD EPYC).", "r²SCAN single point with density of states (4 atoms, 2,646 k-points): 16 s on 4 vCPUs (AMD EPYC).", "r²SCAN+SOC single point with density of states (4 atoms, 2,646 k-points): 17 s on 16 vCPUs (AMD EPYC).", "Together these used 28 vCPU-minutes."]}}